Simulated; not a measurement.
{"formula": "InGaHfF6", "space_group": "C2", "property": "surface energy and band edges", "of": {"face": "(0 2 1)", "terminations": ["F, with F at 1.26 Å and HfF2 at 1.88 Å beneath it as cut", "F, with Ga at 0.70 Å beneath it as cut"]}, "method": {"name": "r²SCAN on a slab", "program": "dft"}, "notes": ["The cut parts a slightly buckled plane of atoms, and a face that ends in the whole plane can have very different values.", "The cut breaks 4.3 In–F (2.63 to 2.70 Å) bonds per nm², for the two new faces together.", "The slab's two sides differ, so its energy and stress are their means, and any pair of numbers is in the order of the terminations.", "The slab is bare and stoichiometric. A learned potential (PET-OMat) chose its cut.", "The values leave out spin–orbit coupling.", "The remaining notes are on the crystal's structure and ground state.", "The gap of a halide in r²SCAN is typically 25 to 35% too narrow, by our tests."], "caution": "Some of these results are doubtful; see the notes after them.", "structure": {"cell": {"a": 6.009, "b": 11.808, "c": 5.027, "beta": 87.19}, "sites": [["In", "2a", 0, 0, 0], ["Ga", "2b", 0, 0.348, 0.5], ["Hf", "2b", 0, 0.6941, 0.5], ["F", "4c", 0.1229, 0.5785, 0.2514], ["F", "4c", 0.1261, 0.8201, 0.2625], ["F", "4c", 0.2034, 0.2063, 0.3262]], "relaxed_in": "r²SCAN", "starting_structure": "a calculated one from the Alexandria database", "slab": {"atoms": 45, "thickness_A": 19.1, "surface_cell": {"a": 6.01, "b": 8.23, "gamma": 70.4}}}, "values": {"mean_surface_energy_J_per_m2": null, "ionisation_energy_eV": null, "electron_affinity_eV": null}, "ground_state": {"method": "r²SCAN", "program": "dft", "energy_above_hull_meV_per_atom": 167, "magnetic_order": "none"}, "notes_on_the_results": {"notes": ["As cut, the slab has an electric field inside, from a polar cut or from charge that passes between its sides, and it wasn't relaxed. Another termination of this face needn't have one. Such a field tilts a slab's levels, and makes its energy depend on its thickness. So its figures are unreliable, and none is given as a value.", "The remaining notes are on the crystal's structure and ground state.", "The crystal's relaxation moved far from the starting structure."], "on_the_method": {"known_error": "None applies, since it gives no value."}}, "run_times": {"this_property": ["The learned potential PET-OMat, first guess at the structure, which DFT may not use (9 atoms): 10 s on 4 vCPUs (AMD EPYC).", "The learned potential PET-OMat, screening and relaxations of candidate slabs, 6 runs (at most 128 atoms): from 83 s (1 face) to 8.0 min (14 faces) on 16 vCPUs, summing to 21 min.", "r²SCAN single point, 16 runs: from 16 s (45 atoms, 9 k-points, cell with vacuum) to 13 min (90 atoms, 35 k-points, cell with vacuum) on 16 vCPUs, summing to 27 min.", "r²SCAN single point, 7 runs: from 14 s (9 atoms, 64 k-points) to 43 s (18 atoms, 42 k-points) on 4 vCPUs, summing to 2.5 min.", "r²SCAN relaxation in a fixed cell, 4 runs (cell with vacuum): from 31 s (45 atoms, 4 k-points, 10 steps) to 2.8 min (63 atoms, 4 k-points, 37 steps) on 16 vCPUs, summing to 5.5 min.", "r²SCAN single point with band energies (63 atoms, 9 k-points, bands at 20 k-points, cell with vacuum): 3.1 min on 16 vCPUs (Intel Xeon).", "r²SCAN single point with band energies, 2 runs (9 atoms, bands at 1 k-point): 8 s (36 k-points) and 9 s (45 k-points) on 4 vCPUs (AMD EPYC).", "HSE06 single point with band energies (9 atoms, 36 k-points, bands at 3 k-points): 12 s on 16 vCPUs (AMD EPYC).", "Together these used 15 vCPU-hours.", "These runs were for 9 cuts of its faces together."]}}